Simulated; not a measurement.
{"formula": "Cs2SrMnBr6", "space_group": "P-3m1", "property": "band gap", "method": {"name": "HSE06, without phonons or spin–orbit coupling", "program": "dft"}, "notes": ["Whether the gap is direct is judged in the zone of the magnetic cell, which is twice as large as the crystal's primitive cell and folds its bands.", "Excitations within a partly filled d shell can absorb light far below this gap.", "The remaining notes are on the crystal's structure and ground state.", "r²SCAN+U+rVV10 can choose the wrong magnetic order, or give one to a crystal that really has none."], "structure": {"cell": {"a": 7.696, "c": 7.119}, "sites": [["Cs", "2d", "1/3", "2/3", 0.2945], ["Sr", "1a", 0, 0, 0], ["Mn", "1b", 0, 0, 0.5], ["Br", "6i", 0.1668, 0.8332, 0.7202]], "relaxed_in": "r²SCAN+U+rVV10 (U = 1.7 eV on Mn)", "starting_structure": "a calculated one from the Alexandria database"}, "values": {"band_gap_eV": 4.61, "gap_type": "indirect, but nearly direct", "least_direct_gap_eV": 4.63, "sizes_of_the_largest_moments_within_atomic_spheres_μB": {"Mn": 4.57}}, "ground_state": {"method": "r²SCAN+U+rVV10", "program": "dft", "energy_above_hull_meV_per_atom": 45, "band_gap_eV": 3.95, "magnetic_order": "antiferromagnetic"}, "notes_on_the_results": {"notes": ["The remaining notes are on the crystal's structure and ground state.", "The spins lie 7.1 Å or more apart and hardly couple, so they would be paramagnetic at all but the lowest temperatures."], "on_the_method": {"known_error": "We have no test on such salts of divalent manganese, and in our tests on ten ionic halides without moments, to which it gave 4 to 6 eV, HSE06 was 1.1 to 2.6 eV narrower than the measured band gap."}}, "run_times": {"this_property": ["HSE06 single point with band energies (20 atoms, 12 k-points, bands at 7 k-points, spin-polarised): 66 s on 32 vCPUs (Intel Xeon)."]}}